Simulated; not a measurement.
{"formula": "K2Er2PaS6", "space_group": "C2/m", "property": "refractive index and optical absorption", "method": {"name": "r²SCAN+rVV10 by independent particles, moved to HSE06's gap, without excitons, local fields, phonons or spin–orbit coupling", "program": "our DFT code", "known_error": "We have no test on magnets or with 4f electrons held in the core, and in our tests on 54 other crystals with direct gaps over 1.2 eV, it missed the refractive index measured below the gap by 3% on average."}, "notes": ["Spin–orbit coupling, which is left out, splits a partly filled f shell, and may change the gap and this spectrum markedly.", "The onsets share the error of HSE06's gap. We have no test on such magnets, and in our tests on four magnetic dioxides of actinides HSE06 missed the measured gap by 0.3 eV on average.", "Coordinates of k are in the reciprocal axes of the conventional cell.", "The remaining notes are on the crystal's structure and ground state.", "Few compounds of Pa have been made, so a missing competing phase is likelier than usual.", "Er is calculated as trivalent, with its 4f electrons held in the core, so their moment and levels are left out. Its PAW file is pslibrary's, regenerated with an added f projector that was set by agreement with VASP.", "A partly filled 5f shell has several states in r²SCAN, and a calculation can end in one that is up to 0.1 eV per atom above the lowest, with another gap and another ranking of the magnetic orders.", "r²SCAN puts the filled 5f levels of protactinium too high and the empty ones too low, so the real gap may be much wider than r²SCAN's.", "The ground state's values with spin–orbit coupling are our DFT code's without it, plus the changes that VASP finds in r²SCAN, since our DFT code can't add it with our PAW files that hold 4f electrons in the core.", "r²SCAN+rVV10 can choose the wrong magnetic order, or give one to a crystal that really has none."], "caution": "Some of these results are doubtful; see the notes after them.", "values": {"refractive_index_at_long_wavelengths": 2.12, "electronic_permittivity": 4.5, "refractive_index_at_589_nm": 2.41, "refractive_index_at_589_nm_by_polarisation": {"perpendicular to the ab plane": 2.08, "along b": 2.56, "along a": 2.57}, "birefringence_at_long_wavelengths": 0.181, "birefringence_at_589_nm": 0.492, "abbe_number": null, "onset_of_direct_absorption_at_1_per_μm_eV": 2.0, "onset_above_band_gap_eV": 0.04, "onset_of_direct_absorption_at_10_per_μm_eV": 4.73, "direct_absorption_at_589_nm_per_μm": 4.3, "efficiency_of_an_ideal_solar_cell_0.5_μm_thick_by_direct_absorption_percent": 18.5}, "structure": {"cell": {"a": 6.892, "b": 11.955, "c": 7.734, "beta": 107.36}, "sites": [["K", "4g", 0, 0.1676, 0], ["Er", "4h", 0, 0.3339, 0.5], ["Pa", "2c", 0, 0, 0.5], ["S", "4i", 0.2674, 0, 0.301], ["S", "8j", 0.2328, 0.1683, 0.6985]], "relaxed_in": "r²SCAN+rVV10", "starting_structure": "a calculated one from the Alexandria database"}, "ground_state": {"method": "r²SCAN+rVV10", "program": "our DFT code", "energy_above_hull_meV_per_atom": 25, "magnetic_order_without_4f_moments": "ferromagnetic", "kind_of_order_is_decided_in_this_method": false}, "notes_on_the_results": {"notes": ["Every transition is moved up by 1.27 eV, which makes the least direct gap 1.98 eV, as in HSE06. That is also its band gap, to within 0.02 eV.", "The transition across r²SCAN+rVV10's least direct gap, at the zone-boundary point k = (0, 1, 0), is weak: its Kane energy 2|p|²/m is 0.04 eV, as a mean over polarisations. The first transition at that point whose mean Kane energy is 1 eV or more lies 2.74 eV higher.", "Some polarisation reaches 1 per μm at 1.99 eV, and at 3.17 eV all of them do, a spread of 1.18 eV. The first polarisation lies along a and the last nearly perpendicular to the ab plane, 84° apart. In between, the strongest absorption falls back to 1.2 per μm, at 2.67 eV.", "Up to 9 eV, the mean ε₂, smoothed by 0.1 eV, has peaks of 1.2 at 2.2 eV, 6.3 at 5.1 eV and 7.0 at 8.7 eV.", "Light of 589 nm lies above the direct gap, so the index there is the real part of a complex one, which we haven't tested and which can change fast with the wavelength. The mean index doesn't rise from 656 nm to 486, where it is 2.27 and 2.14, so it has no Abbe number.", "Sunlight (AM1.5G) offers 15.3 mA/cm² above the band gap of 1.97 eV, of which a film 500 nm thick on a mirror, with no reflection at its front, absorbs 12.1. With only the radiative loss of a perfect absorber with that gap, a film's efficiency would be 18.5%. That is as uncertain as the absorption near the edge.", "The shift exceeds the gap that it corrects, so the strength of the absorption near the edge is uncertain. Where that absorption is strong, the index is uncertain too, even at long wavelengths. In a magnet one shift for all transitions is crude, and those within an ion's own shell, which colour many such crystals, are missing. With Pa, spin–orbit coupling could lower the edge by anything from almost nothing to about 1.2 eV, and no value from this spectrum is corrected for that. If p, d or f levels of Pa form a band edge, spin–orbit coupling mixes them, which can brighten a weak or forbidden transition, though not one that parity forbids, and can shrink the spread between polarisations. The 4f electrons of Er are held in the core, so every transition from or to them is missing, and the real crystal can absorb light below these onsets. r²SCAN+rVV10 misplaces the f levels of Pa, so the transitions from or to them are unreliable.", "The remaining notes are on the crystal's structure and ground state.", "The ground state's moments on protactinium are the spins alone, without the orbital moments that spin–orbit coupling brings. The real moments on protactinium, and their order, may be quite different, or they may vanish.", "The magnetic order is undecided, since the lowest states are too close to rank with confidence."]}, "run_times": {"this_property": ["Our DFT code, HSE06 single point with band energies, 2 runs (11 atoms, 3×3×3 k-mesh, bands at 5 k-points, spin-polarised): 3.0 to 3.7 min each on 16 vCPUs (Intel Xeon).", "Our DFT code, PBEsol+U single point, 2 runs (11 atoms, 12 k-points, spin-polarised): 11 s to 2.0 min each on 4 vCPUs (Intel Xeon).", "Our DFT code, PBEsol+U search for the lowest filling of the orbitals (11 atoms, 12 k-points, spin-polarised, light settings): 20 s on 4 vCPUs (Intel Xeon).", "Our DFT code, r²SCAN+rVV10 single point with independent-particle optics, 2 runs (11 atoms, 160 k-points, spin-polarised): 57 s (1 k-point for the optics, 40 empty bands) and 8.7 min (77 empty bands, k·p interpolation between the k-points) on 16 vCPUs (Intel Xeon).", "Together these used 4.5 vCPU-hours."]}}